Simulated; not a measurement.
{"formula": "Ba2CuHgO4", "space_group": "P4/mmm", "property": "effective masses", "method": {"name": "r²SCAN without spin–orbit coupling or phonons, as the bare bands' conductivity masses, averaged over each edge's carriers at 300 K", "program": "The DFT code and BoltzTraP2 26.3.1", "known_error": "We have no test on magnets, whose masses depend strongly on the functional."}, "notes": ["A carrier's mass is the harmonic mean over directions.", "The distance to the next band is the least at one k-point, among the states within 0.1 eV of the edge.", "The moments are held in their order, which a real crystal may have lost at 300 K. Another order, even of nearly the same energy, can halve or double a heavy mass.", "Values are capped at 50 mₑ. A heavier mass is only rough, and the interpolation's noise can make it far too light.", "The remaining notes are on the crystal's structure and ground state.", "r²SCAN can choose the wrong magnetic order, or give one to a crystal that really has none."], "caution": "Some of these results are doubtful; see the notes after them.", "values": {"electron_mass_mₑ": 0.98, "electron_masses_by_direction_mₑ": {"in the ab plane": 0.65, "along c": "over 50"}, "electron_density_of_states_mass_mₑ": 2.0, "effective_density_of_conduction_states_at_300_K_per_cm3": 7e+19, "distance_to_the_next_conduction_band_of_its_spin_eV": 0.22, "hole_mass_mₑ": 0.5, "hole_masses_by_direction_mₑ": {"in the ab plane": 0.33, "along c": "over 50"}, "hole_density_of_states_mass_mₑ": 2.1, "effective_density_of_valence_states_at_300_K_per_cm3": 7.6e+19, "distance_to_the_next_valence_band_of_its_spin_eV": 1.18}, "structure": {"cell": {"a": 3.888, "c": 9.632}, "sites": [["Ba", "2g", 0, 0, 0.196], ["Cu", "1c", 0.5, 0.5, 0], ["Hg", "1d", 0.5, 0.5, 0.5], ["O", "2f", 0, 0.5, 0], ["O", "2h", 0.5, 0.5, 0.2948]], "relaxed_in": "r²SCAN", "starting_structure": "a calculated one from the Materials Project"}, "ground_state": {"method": "r²SCAN", "program": "dft", "energy_above_hull_meV_per_atom": 0, "magnetic_order": "antiferromagnetic"}, "notes_on_the_results": {"notes": ["Electrons: 0.65 mₑ in the ab plane and 280 along c, with a harmonic mean of 0.98. Their density-of-states mass, with all bands and valleys, is 1.98 mₑ. At the edge's own wavevector, the next band of its spin lies 0.26 eV higher. Among the states within 0.1 eV of the edge, that vertical distance falls to about 0.22 eV.", "Holes: 0.33 mₑ in the ab plane and 6300 along c, with a harmonic mean of 0.50. Their density-of-states mass, with all bands and valleys, is 2.09 mₑ. At the edge's own wavevector, the next band of its spin lies 1.36 eV lower. Among the states within 0.1 eV of the edge, that vertical distance falls to about 1.18 eV.", "The gap of these bands, 0.36 eV, is well under HSE06's, 1.62, but HSE06 can overstate the gaps of such compounds, so either may be the nearer.", "The magnetic cell is twice as large as the crystal's primitive cell. That folds the bands, so the next band can be the same one, brought from another wavevector.", "The remaining notes are on the crystal's structure and ground state.", "Without a U, the gap in r²SCAN of a compound with moments on an open d shell can be several times too narrow."]}, "run_times": {"this_property": ["r²SCAN single point with band energies, 6 runs (16 atoms, 147 k-points, spin-polarised): from 13 s (bands at 30 k-points) to 40 s (bands at 320 k-points) on 16 vCPUs (AMD EPYC), summing to 3.0 min.", "r²SCAN single point with band energies (16 atoms, 147 k-points, bands at 1 k-point, spin-polarised): 24 s on 4 vCPUs (AMD EPYC).", "BoltzTraP2, band interpolation and Boltzmann transport (16 atoms, 8 bands, 558 irreducible k-points): 14 s on 4 vCPUs (Intel Xeon).", "Together these used 51 vCPU-minutes."]}}